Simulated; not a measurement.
{"formula": "UNi4Sn", "space_group": "F-43m", "property": "optical response and colour of a metal", "method": {"name": "r²SCAN", "program": "dft", "known_error": "In our tests on 21 metals, its reflectance near 633 nm missed the measured one by 4 percentage points in the median, but by 19 to 28 in copper, TiN and AuAl₂, and in an earlier test by 38 in VN."}, "notes": ["The spectrum is that of independent particles, without local fields or spin–orbit coupling. The free electrons' damping isn't calculated, but taken as 0.1 eV. The transitions between bands are smeared by 0.1 eV, and their lifetimes, which would smooth peaks and dips, are left out.", "A reflectance is a flat surface's at normal incidence, and the colour is that of its mirror reflection in daylight. They and ε are means over polarisations. The film is free-standing and has that mean ε, and the sunlight is AM1.5G. The sphere is far smaller than the wavelength, and a value for a range is a mean over photon energy. The dip is the lowest clear local minimum from 390 to 750 nm, and its place is only rough.", "These are the figures of the magnetic order that is given, and can change much with that order. The plasma energy and colour can be far off if the moments are false. Correlation, which makes the electrons of a narrow f band heavier, is left out, so the real plasma energies are probably lower. Its magnetic order, with its orbitals, has less symmetry than the structure, and so adds to any difference between polarisations. Domains, or warmth, would average that part out. r²SCAN misplaces the f levels of uranium, so the transitions from or to them are unreliable.", "The lowest plasmon is taken as the first energy at which ε₁ rises through zero with an ε₂ under 2, or under 5 if that zero is sharp. The strongest peak of energy loss can lie far higher. Over 8 eV ε₁ often grazes zero, so the plasmon can be many eV wide, and another zero could have counted. Its energy hasn't been tested against measurement.", "The remaining notes are on the crystal's structure and ground state.", "A partly filled 5f shell has several states in r²SCAN, and a calculation can end in one that is up to 0.1 eV per atom above the lowest, with another gap and another ranking of the magnetic orders. In our tests, r²SCAN's volumes for metals with moments on uranium ran from 4% too small to 7% too large.", "DFT can miss strong correlation in the 5f bands of uranium, so the real states at the Fermi level may be quite different.", "r²SCAN can give a metal moments that are too large, or that the real one lacks, and can choose the wrong order."], "caution": "The crystal's structure or ground state is in some doubt; see the notes after the results.", "values": {"unscreened_plasma_energy_of_free_electrons_eV": 1.74, "polarisation_of_plasmon_and_onset": "in the direction in which the crystal conducts best", "lowest_plasmon_eV": 15.43, "interband_onset_eV": null, "reflectance_percent": {"450 nm": 55, "550 nm": 55, "633 nm": 51, "650 nm": 51}, "permittivity_at_633_nm": {"ε1": 11, "ε2": 23}, "dip_in_reflectance": {"wavelength_nm": 670, "reflectance_percent": 51}, "interband_ε2": {"0.5 eV": 70, "0.75 eV": 41, "1 eV": 37, "1.25 eV": 33, "1.5 eV": 29, "2 eV": 24, "3 eV": 20, "5 eV": 12}, "colour_CIELAB": {"L*": 79, "a*": -1, "b*": -1, "C*": 2}, "sunlight_absorbed_by_an_opaque_piece_percent": 44, "daylight_through_a_10_nm_film_percent": 17, "width_of_hyperbolic_range_eV": null, "absorption_of_a_small_sphere_in_water_um2_per_um3": {"400 to 700 nm": 10, "700 to 1350 nm": 4.3}, "mean_interband_ε2_from_800_to_2500_nm": 40}, "structure": {"cell": {"a": 7.012}, "sites": [["U", "4a", 0, 0, 0], ["Ni", "16e", 0.6241, 0.6241, 0.6241], ["Sn", "4c", 0.25, 0.25, 0.25]], "relaxed_in": "r²SCAN", "starting_structure": "a calculated one from the Materials Project"}, "ground_state": {"method": "r²SCAN", "program": "dft", "energy_above_hull_meV_per_atom": 31, "magnetic_order": "antiferromagnetic", "kind_of_order_is_decided_in_this_method": false}, "notes_on_the_results": {"notes": ["The free electrons' plasma energy is 1.74 eV (1.9 along c, 1.6 along b and 1.6 along a). The plasmon is given for light polarised in the direction in which the crystal conducts best. That polarisation's ε₁ first rises through zero at 0.11 eV, but with an ε₂ of 263 that is too damped to count as a plasmon. The lowest zero that is sharp, or has little loss, is the plasmon at 15.43 eV.", "For light polarised in the direction in which the crystal conducts best, the ε₂ of the transitions between bands is already over 1 at 0.3 eV, the lowest energy that is looked at, so no onset is given. A clear window, in which it stays under 1 just above the plasmon, is looked for only where the plasmon lies under 5 eV.", "The absorption of a small sphere of it in water has no strong, clear peak between 0.5 and 5 eV, but rises to 45 μm² per μm³ by 5 eV. The sphere's plasmon needs ε₁ near −3.5 and a small ε₂.", "From 2.82 eV to 3.27 eV, ε₁ is negative for one polarisation and positive for another, and that is the widest of several such stretches. But to count as hyperbolic it has to be larger in size than ε₂ in both, and no such range is 0.05 eV wide. Within that stretch it comes nearest at 2.84 eV, where ε is −0.78 + 23i along c and 0.71 + 22i along b.", "The order of its spins splits polarisations that the structure makes alike, so its contrast between polarisations and any hyperbolic range may owe something to that order, and aren't given as values.", "The remaining notes are on the crystal's structure and ground state.", "The ground state's moments on uranium are the spins alone, without the orbital moments that spin–orbit coupling brings. The real moments on uranium, and their order, may be quite different, and in many such metals they vanish.", "The magnetic order is undecided, since the lowest states are too close to rank with confidence.", "In its magnetic order, a distortion strains the crystal by up to 0.4%, which is averaged out in the structure that is given."]}, "run_times": {"this_property": ["r²SCAN single point with independent-particle optics (12 atoms, 512 k-points, 118 empty bands, spin-polarised): 20 min on 16 vCPUs (AMD EPYC)."]}}